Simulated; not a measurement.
{"series": "NH₃ splitting across Si–H in amorphous films", "what_changes": "the film", "about": "These values are gathered from the members' own records, and the series may have further members that aren't given here. A pair of members is compared in the methods that have both. The methods disagree on it if two put it in opposite orders, each by more than any stated margin, and it's otherwise too close to tell if one is within that margin. Signs are counted likewise. A percentage is null where the mean size is within the margin. Agreement between methods doesn't show that they're right.", "quantities": [{"quantity": "the lowest top over the free gas, in eV", "methods_and_checks": ["Plane-wave PAW DFT in VASP 6.6.1, at Γ, in periodic amorphous cells with no surface, which a learned potential quenched or annealed and DFT relaxed. The learned potential PET-MAD searched the bonds, and r²SCAN+rVV10 repeated a few. The other methods are single points at its structures. A molecule H–Y splits across a bond M–X, to give M–Y and X–H. It reacts, with no second one to help it, and energies have no zero-point term. A top is a path's highest saddle, and its barrier counts from the lowest minimum found before it, inside the film. A lowest value is among the few bonds that DFT repeated, and a typical one is a mean over about three near the potential's median. Energies over the free gas include the strain of making room in a cell of fixed volume, which a surface would spare, and which can outweigh the bonds' own energies in a dense film or for a large molecule. At a metal, Y usually ends among several cations, of which M is only one and needn't be the nearest, so a film's different bonds can give much the same products. In a silicate X may have no second Si, so that the reaction there cuts no bridge between two Si. These reactions missed our thin check against measurements: the lowest energies of reaction were about 1.1 eV (530%) too low, the measured ones lay between our lowest and typical ones, and one of three orders was wrong. In small molecules all four functionals put such tops about 0.2 eV (15%) under CCSD(T)'s, so their agreement doesn't bound the error. A typical value is also unsure by about 0.2 eV (11 to 27%), from the choice of bonds. In films with a metal, a harder search moved values by up to 0.4 eV (about half their size), and a large molecule's typical ones by far more."], "members": [{"member": "hydrogenated amorphous silicon carbide (SiC:H) with 42% H", "r²SCAN+rVV10": 1.03, "r²SCAN": 1.3, "rev-vdW-DF2": 1.07, "PBE0-D3(BJ)": 1.03}, {"member": "hydrogenated amorphous silicon carbonitride (SiCN:H) with 21% H", "r²SCAN+rVV10": 0.5, "r²SCAN": 0.77, "rev-vdW-DF2": 0.6, "PBE0-D3(BJ)": 0.47}, {"member": "hydrogenated amorphous silicon carbonitride (SiCN:H) with 39% H", "r²SCAN+rVV10": 0.84, "r²SCAN": 1.11, "rev-vdW-DF2": 0.77, "PBE0-D3(BJ)": 0.83}, {"member": "hydrogenated amorphous silicon nitride (SiN:H) with 20% H", "r²SCAN+rVV10": 0.77, "r²SCAN": 1.07, "rev-vdW-DF2": 0.78, "PBE0-D3(BJ)": 0.77}, {"member": "hydrogenated amorphous silicon, with 10% H", "r²SCAN+rVV10": 0.68, "r²SCAN": 0.98, "rev-vdW-DF2": 0.45, "PBE0-D3(BJ)": 0.54}, {"member": "silicon-rich hydrogenated amorphous silicon nitride (SiN:H) with 13% H", "r²SCAN+rVV10": 0.71, "r²SCAN": 1.0, "rev-vdW-DF2": 0.76, "PBE0-D3(BJ)": 0.68}], "agreement": {"margin": 0.1, "all methods": {"on_each_member's_sign": {"agree": 6, "disagree": 0}, "on_each_pair's_order": {"agree": 9, "disagree": 1, "too_close_to_tell": 5}}, "r²SCAN against r²SCAN+rVV10": {"on_each_member's_sign": {"agree": 6, "disagree": 0}, "on_each_pair's_order": {"agree": 11, "disagree": 0, "too_close_to_tell": 4}, "mean_difference": 0.283, "mean_absolute_difference_as_percent_of_the_mean_size": 37.5, "mean_absolute_difference_in_changes_between_members_as_percent_of_their_mean_size": 8.2}, "rev-vdW-DF2 against r²SCAN+rVV10": {"on_each_member's_sign": {"agree": 6, "disagree": 0}, "on_each_pair's_order": {"agree": 9, "disagree": 1, "too_close_to_tell": 5}, "mean_difference": -0.0167, "mean_absolute_difference_as_percent_of_the_mean_size": 11.0, "mean_absolute_difference_in_changes_between_members_as_percent_of_their_mean_size": 63.9}, "PBE0-D3(BJ) against r²SCAN+rVV10": {"on_each_member's_sign": {"agree": 6, "disagree": 0}, "on_each_pair's_order": {"agree": 10, "disagree": 0, "too_close_to_tell": 5}, "mean_difference": -0.035, "mean_absolute_difference_as_percent_of_the_mean_size": 4.6, "mean_absolute_difference_in_changes_between_members_as_percent_of_their_mean_size": 25.4}}}, {"quantity": "the barrier at the bond with the lowest top, in eV", "methods_and_checks": ["Plane-wave PAW DFT in VASP 6.6.1, at Γ, in periodic amorphous cells with no surface, which a learned potential quenched or annealed and DFT relaxed. The learned potential PET-MAD searched the bonds, and r²SCAN+rVV10 repeated a few. The other methods are single points at its structures. A molecule H–Y splits across a bond M–X, to give M–Y and X–H. It reacts, with no second one to help it, and energies have no zero-point term. A top is a path's highest saddle, and its barrier counts from the lowest minimum found before it, inside the film. A lowest value is among the few bonds that DFT repeated, and a typical one is a mean over about three near the potential's median. Energies over the free gas include the strain of making room in a cell of fixed volume, which a surface would spare, and which can outweigh the bonds' own energies in a dense film or for a large molecule. At a metal, Y usually ends among several cations, of which M is only one and needn't be the nearest, so a film's different bonds can give much the same products. In a silicate X may have no second Si, so that the reaction there cuts no bridge between two Si. These reactions missed our thin check against measurements: the lowest energies of reaction were about 1.1 eV (530%) too low, the measured ones lay between our lowest and typical ones, and one of three orders was wrong. In small molecules all four functionals put such tops about 0.2 eV (15%) under CCSD(T)'s, so their agreement doesn't bound the error. A typical value is also unsure by about 0.2 eV (11 to 27%), from the choice of bonds. In films with a metal, a harder search moved values by up to 0.4 eV (about half their size), and a large molecule's typical ones by far more."], "members": [{"member": "hydrogenated amorphous silicon carbide (SiC:H) with 42% H", "r²SCAN+rVV10": 1.4, "r²SCAN": 1.42, "rev-vdW-DF2": 1.38, "PBE0-D3(BJ)": 1.4}, {"member": "hydrogenated amorphous silicon carbonitride (SiCN:H) with 21% H", "r²SCAN+rVV10": 1.02, "r²SCAN": 1.02, "rev-vdW-DF2": 1.05, "PBE0-D3(BJ)": 1.01}, {"member": "hydrogenated amorphous silicon carbonitride (SiCN:H) with 39% H", "r²SCAN+rVV10": 1.24, "r²SCAN": 1.32, "rev-vdW-DF2": 1.15, "PBE0-D3(BJ)": 1.21}, {"member": "hydrogenated amorphous silicon nitride (SiN:H) with 20% H", "r²SCAN+rVV10": 1.43, "r²SCAN": 1.48, "rev-vdW-DF2": 1.42, "PBE0-D3(BJ)": 1.45}, {"member": "hydrogenated amorphous silicon, with 10% H", "r²SCAN+rVV10": 0.81, "r²SCAN": 0.86, "rev-vdW-DF2": 0.55, "PBE0-D3(BJ)": 0.72}, {"member": "silicon-rich hydrogenated amorphous silicon nitride (SiN:H) with 13% H", "r²SCAN+rVV10": 1.19, "r²SCAN": 1.21, "rev-vdW-DF2": 1.2, "PBE0-D3(BJ)": 1.19}], "agreement": {"margin": 0.1, "all methods": {"on_each_member's_sign": {"agree": 6, "disagree": 0}, "on_each_pair's_order": {"agree": 11, "disagree": 0, "too_close_to_tell": 4}}, "r²SCAN against r²SCAN+rVV10": {"on_each_member's_sign": {"agree": 6, "disagree": 0}, "on_each_pair's_order": {"agree": 12, "disagree": 0, "too_close_to_tell": 3}, "mean_difference": 0.0367, "mean_absolute_difference_as_percent_of_the_mean_size": 3.1, "mean_absolute_difference_in_changes_between_members_as_percent_of_their_mean_size": 12.1}, "rev-vdW-DF2 against r²SCAN+rVV10": {"on_each_member's_sign": {"agree": 6, "disagree": 0}, "on_each_pair's_order": {"agree": 12, "disagree": 0, "too_close_to_tell": 3}, "mean_difference": -0.0567, "mean_absolute_difference_as_percent_of_the_mean_size": 5.9, "mean_absolute_difference_in_changes_between_members_as_percent_of_their_mean_size": 41.0}, "PBE0-D3(BJ) against r²SCAN+rVV10": {"on_each_member's_sign": {"agree": 6, "disagree": 0}, "on_each_pair's_order": {"agree": 13, "disagree": 0, "too_close_to_tell": 2}, "mean_difference": -0.0183, "mean_absolute_difference_as_percent_of_the_mean_size": 2.1, "mean_absolute_difference_in_changes_between_members_as_percent_of_their_mean_size": 15.2}}}, {"quantity": "the lowest energy of reaction, in eV"}, {"quantity": "a typical top over the free gas, in eV", "methods_and_checks": ["Plane-wave PAW DFT in VASP 6.6.1, at Γ, in periodic amorphous cells with no surface, which a learned potential quenched or annealed and DFT relaxed. The learned potential PET-MAD searched the bonds, and r²SCAN+rVV10 repeated a few. The other methods are single points at its structures. A molecule H–Y splits across a bond M–X, to give M–Y and X–H. It reacts, with no second one to help it, and energies have no zero-point term. A top is a path's highest saddle, and its barrier counts from the lowest minimum found before it, inside the film. A lowest value is among the few bonds that DFT repeated, and a typical one is a mean over about three near the potential's median. Energies over the free gas include the strain of making room in a cell of fixed volume, which a surface would spare, and which can outweigh the bonds' own energies in a dense film or for a large molecule. At a metal, Y usually ends among several cations, of which M is only one and needn't be the nearest, so a film's different bonds can give much the same products. In a silicate X may have no second Si, so that the reaction there cuts no bridge between two Si. These reactions missed our thin check against measurements: the lowest energies of reaction were about 1.1 eV (530%) too low, the measured ones lay between our lowest and typical ones, and one of three orders was wrong. In small molecules all four functionals put such tops about 0.2 eV (15%) under CCSD(T)'s, so their agreement doesn't bound the error. A typical value is also unsure by about 0.2 eV (11 to 27%), from the choice of bonds. In films with a metal, a harder search moved values by up to 0.4 eV (about half their size), and a large molecule's typical ones by far more."], "members": [{"member": "hydrogenated amorphous silicon carbide (SiC:H) with 42% H", "note": "It's over 3 bonds. A doubt at one of them: The path's stretches weren't all joined by saddles' own descents, so it may have a further hump.", "r²SCAN+rVV10": 2.01, "r²SCAN": 2.28, "rev-vdW-DF2": 2.03, "PBE0-D3(BJ)": 1.92}, {"member": "hydrogenated amorphous silicon carbonitride (SiCN:H) with 21% H", "note": "It's over 3 bonds. A doubt at one of them: The path's stretches weren't all joined by saddles' own descents, so it may have a further hump.", "r²SCAN+rVV10": 1.91, "r²SCAN": 2.23, "rev-vdW-DF2": 1.9, "PBE0-D3(BJ)": 1.85}, {"member": "hydrogenated amorphous silicon carbonitride (SiCN:H) with 39% H", "note": "It's over 3 bonds. A doubt at one of them: With the gas taken from the path's start, the film relaxes to a form 0.11 eV over its first, so energies over the bare film may be too high by as much, and the barrier off by as much.", "r²SCAN+rVV10": 1.71, "r²SCAN": 1.96, "rev-vdW-DF2": 1.72, "PBE0-D3(BJ)": 1.7}, {"member": "hydrogenated amorphous silicon nitride (SiN:H) with 20% H", "note": "It's over 3 bonds. A doubt at one of them: With the gas taken from the path's start, the film relaxes to a form 0.11 eV over its first, so energies over the bare film may be too high by as much, and the barrier off by as much.", "r²SCAN+rVV10": 1.84, "r²SCAN": 2.13, "rev-vdW-DF2": 1.84, "PBE0-D3(BJ)": 1.79}, {"member": "hydrogenated amorphous silicon, with 10% H", "note": "It's over 3 bonds.", "r²SCAN+rVV10": 1.25, "r²SCAN": 1.5, "rev-vdW-DF2": 1.19, "PBE0-D3(BJ)": 1.14}, {"member": "silicon-rich hydrogenated amorphous silicon nitride (SiN:H) with 13% H", "note": "It's over 3 bonds. A doubt at one of them: The path's stretches weren't all joined by saddles' own descents, so it may have a further hump.", "r²SCAN+rVV10": 1.41, "r²SCAN": 1.72, "rev-vdW-DF2": 1.44, "PBE0-D3(BJ)": 1.29}], "agreement": {"margin": 0.1, "all methods": {"on_each_member's_sign": {"agree": 6, "disagree": 0}, "on_each_pair's_order": {"agree": 12, "disagree": 0, "too_close_to_tell": 3}}, "r²SCAN against r²SCAN+rVV10": {"on_each_member's_sign": {"agree": 6, "disagree": 0}, "on_each_pair's_order": {"agree": 13, "disagree": 0, "too_close_to_tell": 2}, "mean_difference": 0.282, "mean_absolute_difference_as_percent_of_the_mean_size": 16.7, "mean_absolute_difference_in_changes_between_members_as_percent_of_their_mean_size": 10.1}, "rev-vdW-DF2 against r²SCAN+rVV10": {"on_each_member's_sign": {"agree": 6, "disagree": 0}, "on_each_pair's_order": {"agree": 13, "disagree": 0, "too_close_to_tell": 2}, "mean_difference": -0.00167, "mean_absolute_difference_as_percent_of_the_mean_size": 1.3, "mean_absolute_difference_in_changes_between_members_as_percent_of_their_mean_size": 10.1}, "PBE0-D3(BJ) against r²SCAN+rVV10": {"on_each_member's_sign": {"agree": 6, "disagree": 0}, "on_each_pair's_order": {"agree": 12, "disagree": 0, "too_close_to_tell": 3}, "mean_difference": -0.0733, "mean_absolute_difference_as_percent_of_the_mean_size": 4.3, "mean_absolute_difference_in_changes_between_members_as_percent_of_their_mean_size": 14.0}}}, {"quantity": "a typical barrier, in eV"}, {"quantity": "a typical energy of reaction, in eV", "methods_and_checks": ["Plane-wave PAW DFT in VASP 6.6.1, at Γ, in periodic amorphous cells with no surface, which a learned potential quenched or annealed and DFT relaxed. The learned potential PET-MAD searched the bonds, and r²SCAN+rVV10 repeated a few. The other methods are single points at its structures. A molecule H–Y splits across a bond M–X, to give M–Y and X–H. It reacts, with no second one to help it, and energies have no zero-point term. A top is a path's highest saddle, and its barrier counts from the lowest minimum found before it, inside the film. A lowest value is among the few bonds that DFT repeated, and a typical one is a mean over about three near the potential's median. Energies over the free gas include the strain of making room in a cell of fixed volume, which a surface would spare, and which can outweigh the bonds' own energies in a dense film or for a large molecule. At a metal, Y usually ends among several cations, of which M is only one and needn't be the nearest, so a film's different bonds can give much the same products. In a silicate X may have no second Si, so that the reaction there cuts no bridge between two Si. These reactions missed our thin check against measurements: the lowest energies of reaction were about 1.1 eV (530%) too low, the measured ones lay between our lowest and typical ones, and one of three orders was wrong. In small molecules all four functionals put such tops about 0.2 eV (15%) under CCSD(T)'s, so their agreement doesn't bound the error. A typical value is also unsure by about 0.2 eV (11 to 27%), from the choice of bonds. In films with a metal, a harder search moved values by up to 0.4 eV (about half their size), and a large molecule's typical ones by far more."], "members": [{"member": "hydrogenated amorphous silicon carbide (SiC:H) with 42% H", "note": "It's over 3 bonds.", "r²SCAN+rVV10": 0.01, "r²SCAN": 0.17, "rev-vdW-DF2": 0.07, "PBE0-D3(BJ)": 0.06}, {"member": "hydrogenated amorphous silicon carbonitride (SiCN:H) with 21% H", "note": "It's over 3 bonds.", "r²SCAN+rVV10": -0.01, "r²SCAN": 0.17, "rev-vdW-DF2": 0.04, "PBE0-D3(BJ)": 0.0}, {"member": "hydrogenated amorphous silicon carbonitride (SiCN:H) with 39% H", "note": "It's over 3 bonds. A doubt at one of them: With the gas taken from the path's start, the film relaxes to a form 0.11 eV over its first, so energies over the bare film may be too high by as much, and the barrier off by as much.", "r²SCAN+rVV10": -0.42, "r²SCAN": -0.28, "rev-vdW-DF2": -0.37, "PBE0-D3(BJ)": -0.34}, {"member": "hydrogenated amorphous silicon nitride (SiN:H) with 20% H", "note": "It's over 3 bonds. A doubt at one of them: With the gas taken from the path's start, the film relaxes to a form 0.11 eV over its first, so energies over the bare film may be too high by as much, and the barrier off by as much.", "r²SCAN+rVV10": -0.42, "r²SCAN": -0.25, "rev-vdW-DF2": -0.33, "PBE0-D3(BJ)": -0.38}, {"member": "hydrogenated amorphous silicon, with 10% H", "note": "It's over 3 bonds.", "r²SCAN+rVV10": -0.12, "r²SCAN": 0.03, "rev-vdW-DF2": -0.12, "PBE0-D3(BJ)": -0.09}, {"member": "silicon-rich hydrogenated amorphous silicon nitride (SiN:H) with 13% H", "note": "It's over 3 bonds.", "r²SCAN+rVV10": -0.41, "r²SCAN": -0.23, "rev-vdW-DF2": -0.33, "PBE0-D3(BJ)": -0.39}], "agreement": {"margin": 0.1, "all methods": {"on_each_member's_sign": {"agree": 3, "disagree": 0, "too_close_to_tell": 3}, "on_each_pair's_order": {"agree": 10, "disagree": 0, "too_close_to_tell": 5}}, "r²SCAN against r²SCAN+rVV10": {"on_each_member's_sign": {"agree": 3, "disagree": 0, "too_close_to_tell": 3}, "on_each_pair's_order": {"agree": 11, "disagree": 0, "too_close_to_tell": 4}, "mean_difference": 0.163, "mean_absolute_difference_as_percent_of_the_mean_size": 70.5, "mean_absolute_difference_in_changes_between_members_as_percent_of_their_mean_size": 8.2}, "rev-vdW-DF2 against r²SCAN+rVV10": {"on_each_member's_sign": {"agree": 4, "disagree": 0, "too_close_to_tell": 2}, "on_each_pair's_order": {"agree": 11, "disagree": 0, "too_close_to_tell": 4}, "mean_difference": 0.055, "mean_absolute_difference_as_percent_of_the_mean_size": 23.7, "mean_absolute_difference_in_changes_between_members_as_percent_of_their_mean_size": 15.0}, "PBE0-D3(BJ) against r²SCAN+rVV10": {"on_each_member's_sign": {"agree": 3, "disagree": 0, "too_close_to_tell": 3}, "on_each_pair's_order": {"agree": 10, "disagree": 0, "too_close_to_tell": 5}, "mean_difference": 0.0383, "mean_absolute_difference_as_percent_of_the_mean_size": 16.5, "mean_absolute_difference_in_changes_between_members_as_percent_of_their_mean_size": 12.3}}}]}